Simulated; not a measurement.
{"series": "dissociative adsorption, as the face changes (reaction: As(CH₃)₃(g) → As(CH₃)₂* + CH₃*; crystal: GaAs; cover of the other sites: none)", "what_changes": "the face", "about": "These values are gathered from the members' own records, and the series may have further members that aren't given here. A pair of members is compared in the methods that have both. The methods disagree on it if two put it in opposite orders, each by more than any stated margin, and it's otherwise too close to tell if one is within that margin. Signs are counted likewise. A percentage is null where the mean size is within the margin. Agreement between methods doesn't show that they're right.", "quantities": [{"quantity": "the adsorption energy, in eV", "methods_and_checks": ["Plane-wave PAW DFT on slabs in the DFT code, with no zero-point terms. A learned potential proposed the structures, r²SCAN+rVV10 converged them, and any other method is a single point on those. This sort of step missed our check against measurements. Against 3 measured activation energies of hydrides' and HCl's sticking on Si(001) and Ge(001), with zero-point terms added and the lowest of our mechanisms for each, r²SCAN+rVV10 was off by 0.33 eV on average (98% of their mean size), and too low in each. On the same structures the error was 0.26 eV (77%) in HSE06-D3(BJ), 0.21 eV (62%) in rev-vdW-DF2, 0.19 eV (57%) in RPBE. An apparent activation energy of sticking is only a rough measure of the saddle's energy from the gas. RPBE has no dispersion term, so can put a state that dispersion binds, as it does a large adsorbed molecule, far too high. The methods' agreement is therefore also counted without it."], "members": [{"member": "(001)-c(4×4)β, at the two atoms of one dimer (bare As and bare As)", "note": "Its own record lists a doubt.", "r²SCAN+rVV10": -0.56, "HSE06-D3(BJ)": -0.8, "rev-vdW-DF2": -0.5, "RPBE": 0.27}, {"member": "(110), at two bonded surface atoms (bare Ga and bare As)", "note": "Its own record lists a doubt.", "r²SCAN+rVV10": -1.19, "HSE06-D3(BJ)": -1.42, "rev-vdW-DF2": -0.94, "RPBE": -0.17}], "agreement": {"margin": 0.03, "all methods but RPBE": {"on_each_member's_sign": {"agree": 2, "disagree": 0}, "on_each_pair's_order": {"agree": 1, "disagree": 0}}, "all methods": {"on_each_member's_sign": {"agree": 1, "disagree": 1}, "on_each_pair's_order": {"agree": 1, "disagree": 0}}, "HSE06-D3(BJ) against r²SCAN+rVV10": {"on_each_member's_sign": {"agree": 2, "disagree": 0}, "on_each_pair's_order": {"agree": 1, "disagree": 0}, "mean_difference": -0.235, "mean_absolute_difference_as_percent_of_the_mean_size": 26.9, "mean_absolute_difference_in_changes_between_members_as_percent_of_their_mean_size": 1.6}, "rev-vdW-DF2 against r²SCAN+rVV10": {"on_each_member's_sign": {"agree": 2, "disagree": 0}, "on_each_pair's_order": {"agree": 1, "disagree": 0}, "mean_difference": 0.155, "mean_absolute_difference_as_percent_of_the_mean_size": 17.7, "mean_absolute_difference_in_changes_between_members_as_percent_of_their_mean_size": 30.2}, "RPBE against r²SCAN+rVV10": {"on_each_member's_sign": {"agree": 1, "disagree": 1}, "on_each_pair's_order": {"agree": 1, "disagree": 0}, "mean_difference": 0.925, "mean_absolute_difference_as_percent_of_the_mean_size": 105.7, "mean_absolute_difference_in_changes_between_members_as_percent_of_their_mean_size": 30.2}}}, {"quantity": "the reaction energy, in eV", "methods_and_checks": ["Plane-wave PAW DFT on slabs in the DFT code, with no zero-point terms. A learned potential proposed the structures, r²SCAN+rVV10 converged them, and any other method is a single point on those. This sort of step missed our check against measurements. Against 3 measured activation energies of hydrides' and HCl's sticking on Si(001) and Ge(001), with zero-point terms added and the lowest of our mechanisms for each, r²SCAN+rVV10 was off by 0.33 eV on average (98% of their mean size), and too low in each. On the same structures the error was 0.26 eV (77%) in HSE06-D3(BJ), 0.21 eV (62%) in rev-vdW-DF2, 0.19 eV (57%) in RPBE. An apparent activation energy of sticking is only a rough measure of the saddle's energy from the gas. RPBE has no dispersion term, so can put a state that dispersion binds, as it does a large adsorbed molecule, far too high. The methods' agreement is therefore also counted without it."], "members": [{"member": "(001)-c(4×4)β, at the two atoms of one dimer (bare As and bare As)", "note": "Its own record lists a doubt.", "r²SCAN+rVV10": -0.65, "HSE06-D3(BJ)": -0.98, "rev-vdW-DF2": -0.49, "RPBE": 0.5}, {"member": "(110), at two bonded surface atoms (bare Ga and bare As)", "note": "Its own record lists a doubt.", "r²SCAN+rVV10": -1.15, "HSE06-D3(BJ)": -1.43, "rev-vdW-DF2": -0.96, "RPBE": -0.03}], "agreement": {"margin": 0.03, "all methods but RPBE": {"on_each_member's_sign": {"agree": 2, "disagree": 0}, "on_each_pair's_order": {"agree": 1, "disagree": 0}}, "all methods": {"on_each_member's_sign": {"agree": 0, "disagree": 1, "too_close_to_tell": 1}, "on_each_pair's_order": {"agree": 1, "disagree": 0}}, "HSE06-D3(BJ) against r²SCAN+rVV10": {"on_each_member's_sign": {"agree": 2, "disagree": 0}, "on_each_pair's_order": {"agree": 1, "disagree": 0}, "mean_difference": -0.305, "mean_absolute_difference_as_percent_of_the_mean_size": 33.9, "mean_absolute_difference_in_changes_between_members_as_percent_of_their_mean_size": 10.0}, "rev-vdW-DF2 against r²SCAN+rVV10": {"on_each_member's_sign": {"agree": 2, "disagree": 0}, "on_each_pair's_order": {"agree": 1, "disagree": 0}, "mean_difference": 0.175, "mean_absolute_difference_as_percent_of_the_mean_size": 19.4, "mean_absolute_difference_in_changes_between_members_as_percent_of_their_mean_size": 6.0}, "RPBE against r²SCAN+rVV10": {"on_each_member's_sign": {"agree": 0, "disagree": 1, "too_close_to_tell": 1}, "on_each_pair's_order": {"agree": 1, "disagree": 0}, "mean_difference": 1.13, "mean_absolute_difference_as_percent_of_the_mean_size": 126.1, "mean_absolute_difference_in_changes_between_members_as_percent_of_their_mean_size": 6.0}}}]}